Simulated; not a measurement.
{"property": "core-level binding energies and their shifts (XPS)", "surface": "bare RuAl(110)", "species": "SiH3(NiPr2) ((diisopropylamino)silane), adsorbed whole. 1 of its H is bonded to 1 Ru of the surface.", "structure_from": "r²SCAN+rVV10 in our DFT code relaxed it, after a search with a learned potential. It's the lowest structure found in which the adsorbate stays whole, but the search also met a lower product of a reaction. In that functional it lies at -1.05 eV from the clean slab and the free adsorbate.", "series": ["Core levels after adsorption of the monoaminosilanes on bare RuAl(110), changing the amino group", "Core levels after adsorption of SiH3(NiPr2) on bare silicides and aluminides, changing the compound"], "slab": "The slab was cut from the bulk crystal, with 4 atomic layers. The lowest 2 are held at the bulk's places. Here its cell has 32 Ru, 32 Al, Si, 17 H, 6 C and N in all, on 1.00 nm², which makes 1.00 of the added species per nm².", "definition": "A binding energy is the energy that takes one electron out of that atom's core shell, with the other electrons relaxed and the nuclei held, as in the main line of an X-ray photoelectron spectrum (XPS). It counts from the Fermi level. For a shift from a gas, the clean face's work function is added. A shift is this line less the other, so that a positive one is a higher binding energy. Its initial-state part is the change in the depth of the shell's Kohn–Sham level without a hole, and its final-state part is the rest, which is negative where the hole is better screened. Satellites, multiplets and vibrations are left out.", "method": "Plane-wave PAW DFT in VASP 6.6.1, in r²SCAN, RPBE and PBEsol, all on that one structure, with a cutoff of 450 eV, real-space projectors, Gaussian smearing of 0.15 eV, a Γ-centred 3×3 mesh, and the Coulomb kernel cut off across the vacuum. The PAW files are Ru, Al_GW, Si_GW, H, C and N_GW. Each energy is the difference of two self-consistent total energies, with and without the hole (ΔSCF). The hole is spherical and has no spin, and the rest of the core is frozen. The runs have no spin. The electron goes to the Fermi level. Our own classical correction, for a charge and its mirror image with the calculated dipole, takes out the repulsion of the hole's periodic images. Charges are Bader's, from critic2, and count the hole's own. They're only a rough guide to a shift, since a hole makes its atom's basin swell, and the border between two atoms of one element moves easily. So a species' gain of Bader electrons overstates what the hole draws from the slab, most of all where its atom is bonded to the surface. A bond here is a distance within about 0.4 Å of the sum of two covalent radii.", "scale": "The calculation gives only differences, so each functional is made to match one measured line of each element, which no shift depends on: Si 2p3/2 at 107.1 eV in SiH4 gas (our estimate from the 107.3 eV that Ozaki et al., 2016 give for Si 2p, which we take for the doublet's centre); N 1s at 405.52 eV in NH3 gas (as given by Jana and Herbert, 2023); C 1s at 290.84 eV in CH4 gas (as given by Wang and Chong, 2025); Ru 3d5/2 at 280 eV from the Fermi level in ruthenium (as given by the X-Ray Data Booklet); Al 2p3/2 at 72.7 eV from the Fermi level in aluminium (as given by Preobrajenski et al., 2021).", "known_errors": "Our lab check was on faces of metals, clean and with atoms or small molecules. r²SCAN missed 19 measured shifts of the substrate's own top atoms by 0.07 eV on average, or 20% of their mean size (RPBE by 0.06 eV and PBEsol by 0.06 eV), and by 0.1 at most, and had the right sign in 15 of the 15 of 0.2 eV or more. It missed 34 binding energies by 0.20 eV on average, or 0.05% (RPBE by 0.26 eV and PBEsol by 0.27 eV), and by 0.7 at most. In a change of those from one species or surface to another it missed by 0.29 eV, or 23% of the changes' mean size. That met our own marks. It had no case like this one, with such a species on this sort of substrate, so these values' errors may be larger. The scale of Ru and Al is set in a metallic crystal, and carries over to other materials less well. On such scales r²SCAN's binding energies of gases were off from measurements by -0.1 to +0.1 eV for Sn, -1.2 to -0.3 eV for Ti, -1.1 to -0.3 eV for Cr, +0.3 to +0.4 eV for Fe and +0.2 to +0.9 eV for Co (at most 0.3%), and no other element was tested. A distance between such a line and another element's has that error too, and shifts between like compounds should be surer. On the molecules by which we chose the PAW files, r²SCAN's shifts differed on average from those of all-electron PySCF, whose whole core relaxes, by 0.18 eV for Si (7%; 6 molecules; 0.11 eV in the final-state part alone), 0.04 eV for N (1%; 8 molecules; 0.02 eV in the final-state part alone), 0.05 eV for C (1%; 10 molecules; 0.03 eV in the final-state part alone), 0.34 eV for Ru (5%; 3 molecules; 0.07 eV in the final-state part alone) and 0.15 eV for Al (6%; 6 molecules; 0.09 eV in the final-state part alone). In tests on Al, Cu or Ru, a line moved by 0.02 eV on average and 0.07 at most with the holes twice as far apart, at the same coverage (6 holes, in PBEsol); by 0.01 eV on average and 0.02 at most with a finer k-mesh (6 holes, in PBEsol); by 0.04 eV on average and 0.14 at most with a cutoff of 600 eV and exact projectors (6 holes, in r²SCAN). At the top of a tall species the holes' distance moved one by 0.11 eV. No thicker slab of a metal was tested. No shift of a surface species from a free molecule was checked against measurements, and such a one also has the error of the face's vacuum level. The lines are for this coverage, and include the field of the species in the other cells. In three PBEsol tests outside metals, a quarter of the coverage moved a line by 0.14 to 0.37 eV, or 14 to 27% of the species' change to the vacuum level. A line also depends on its structure: bonds 0.02 Å shorter moved one molecule's Hf 4f by 0.22 eV.", "substrate": {"about": "Its own lines are of a hole in a supercell of 128 atoms of the bulk crystal, at the slab's calculated lattice. The scales' crystals have lattices of their own, so even a pure metal's line can differ a little from the one that sets its scale.", "binding_energy_eV": {"Ru 3d5/2": {"r²SCAN": 278.67, "RPBE": 278.71, "PBEsol": 278.68}, "Al 2p3/2": {"r²SCAN": 71.62, "RPBE": 71.71, "PBEsol": 71.67}}, "clean_face's_work_function_eV": {"r²SCAN": 4.75, "RPBE": 4.58, "PBEsol": 4.8}, "work_function_with_the_species_in_r²SCAN_eV": 3.99}, "lines": [{"line": "Si 2p3/2", "atom": "Si1", "which_is": "Si in SiH3(NiPr2), bonded to 3 H and N", "atoms_like_it_with_itself": 1, "bond_lengths_ang": {"H": [1.48, 1.49, 1.49], "N": [1.73]}, "height_over_the_clean_face's_outermost_heavy_atom_ang": 4.1, "doubt": "With a hole in every cell the work function is under 2 eV, so the species probably draws too many electrons. In one such test, putting the holes twice as far apart cut those by 30%, and the line by 0.11 eV. The hole draws much of an electron from the slab, although it lies over 4 Å above the surface. That state may be weak in a spectrum, whose main line would then lie higher.", "binding_energy_eV": {"r²SCAN": 101.14, "RPBE": 101.14, "PBEsol": 101.03}, "shifts": [{"from": "free SiH3(NiPr2)'s Si bonded to 3 H and N", "eV": {"r²SCAN": -0.53, "RPBE": -0.63, "PBEsol": -0.56}, "initial-state_part_in_r²SCAN_eV": 1.03, "final-state_part_in_r²SCAN_eV": -1.56}], "in_r²SCAN": {"bader_charge_without_and_with_the_hole_e": [2.73, 2.03], "species'_gain_of_bader_electrons_with_the_hole": 0.41, "correction_for_the_hole's_images_already_included_eV": -0.16}}, {"line": "N 1s", "atom": "N2", "which_is": "N in SiH3(NiPr2), bonded to 2 C and Si", "atoms_like_it_with_itself": 1, "bond_lengths_ang": {"C": [1.45, 1.47], "Si": [1.73]}, "height_over_the_clean_face's_outermost_heavy_atom_ang": 3.5, "binding_energy_eV": {"r²SCAN": 398.43, "RPBE": 398.45, "PBEsol": 398.53}, "shifts": [{"from": "free SiH3(NiPr2)'s N bonded to 2 C and Si", "eV": {"r²SCAN": -0.46, "RPBE": -0.56, "PBEsol": -0.48}, "initial-state_part_in_r²SCAN_eV": 1.31, "final-state_part_in_r²SCAN_eV": -1.77}], "in_r²SCAN": {"bader_charge_without_and_with_the_hole_e": [-1.55, -1.35], "species'_gain_of_bader_electrons_with_the_hole": 0.36, "correction_for_the_hole's_images_already_included_eV": -0.14}}, {"line": "C 1s", "atom": "C3", "which_is": "C in SiH3(NiPr2), bonded to H, N and 2 C", "atoms_like_it_with_itself": 2, "bond_lengths_ang": {"H": [1.1], "N": [1.47], "C": [1.53, 1.53]}, "height_over_the_clean_face's_outermost_heavy_atom_ang": 3.5, "binding_energy_eV": {"r²SCAN": 285.88, "RPBE": 285.87, "PBEsol": 285.89}, "shifts": [{"from": "free SiH3(NiPr2)'s C bonded to H, N and 2 C", "eV": {"r²SCAN": -0.73, "RPBE": -0.83, "PBEsol": -0.74}, "initial-state_part_in_r²SCAN_eV": 1.03, "final-state_part_in_r²SCAN_eV": -1.76}], "in_r²SCAN": {"bader_charge_without_and_with_the_hole_e": [0.43, -0.68], "species'_gain_of_bader_electrons_with_the_hole": 0.38, "range_of_the_like_atoms'_initial-state_shifts_from_this_one_eV": [0.0, 0.32], "correction_for_the_hole's_images_already_included_eV": -0.13}}, {"line": "C 1s", "atom": "C4", "which_is": "C in SiH3(NiPr2), bonded to 3 H and C", "atoms_like_it_with_itself": 4, "bond_lengths_ang": {"H": [1.09, 1.09, 1.09], "C": [1.53]}, "height_over_the_clean_face's_outermost_heavy_atom_ang": 4.0, "doubt": "With a hole in every cell the work function is under 2 eV, so the species probably draws too many electrons. In one such test, putting the holes twice as far apart cut those by 30%, and the line by 0.11 eV.", "binding_energy_eV": {"r²SCAN": 284.86, "RPBE": 284.89, "PBEsol": 284.82}, "shifts": [{"from": "free SiH3(NiPr2)'s C bonded to 3 H and C", "eV": {"r²SCAN": -0.69, "RPBE": -0.79, "PBEsol": -0.72}, "initial-state_part_in_r²SCAN_eV": 0.93, "final-state_part_in_r²SCAN_eV": -1.62}], "in_r²SCAN": {"bader_charge_without_and_with_the_hole_e": [-0.02, -1.12], "species'_gain_of_bader_electrons_with_the_hole": 0.37, "range_of_the_like_atoms'_initial-state_shifts_from_this_one_eV": [-0.01, 0.36], "correction_for_the_hole's_images_already_included_eV": -0.16}}, {"line": "Ru 3d5/2", "atom": "Ru5", "which_is": "surface Ru bonded to H, 6 Al and 4 Ru", "atoms_like_it_with_itself": 1, "bond_lengths_ang": {"H": [2.03], "Al": [2.57, 2.58, 2.58, 2.59, 2.6, 2.6], "Ru": [2.98, 3.0, 3.01, 3.02]}, "height_over_the_clean_face's_outermost_heavy_atom_ang": 0.0, "binding_energy_eV": {"r²SCAN": 278.62, "RPBE": 278.65, "PBEsol": 278.65}, "shifts": [{"from": "the substrate's own line", "eV": {"r²SCAN": -0.04, "RPBE": -0.06, "PBEsol": -0.03}, "initial-state_part_in_r²SCAN_eV": 0.08, "final-state_part_in_r²SCAN_eV": -0.12}], "in_r²SCAN": {"bader_charge_without_and_with_the_hole_e": [-1.72, -1.54], "correction_for_the_hole's_images_already_included_eV": 0.0}}], "agreement_of_the_functionals": {"shifts_whose_sign_they_agree_on": 4, "shifts_whose_sign_they_disagree_on": 0, "other_shifts_within_0.1_eV_of_zero_in_one_or_more": 1, "their_mean_span": "0.09 eV, or 18% of the shifts' mean size"}, "clean_face's_top_atoms'_binding_energies_in_r²SCAN_eV": ["Ru bonded to 6 Al and 4 Ru, 0.0 Å deep: 278.53", "Ru bonded to 8 Al and 6 Ru, 2.1 Å deep: 278.81"], "structure": {"about": "In Å, with z along the outward normal. The atoms with lines are numbered, and the rest of the species and the slab's nearest atoms follow.", "cell_ang": [[11.907, 0.0, 0.0], [-5.954, 8.42, 0.0], [0.0, 0.0, 22.0]], "atoms": ["Si1 0.00 0.00 0.00", "N2 -1.44 -0.75 -0.62", "C3 -2.74 -0.06 -0.59", "C4 -2.38 -3.03 -0.16", "Ru5 -2.36 1.63 -4.09", "H -0.38 1.37 0.42", "H 1.09 0.09 -1.01", "H 0.55 -0.70 1.19", "C -2.69 1.34 -1.20", "C -3.34 0.03 0.81", "C -1.48 -2.15 -1.02", "C -0.09 -2.74 -1.12", "H -2.23 2.08 -0.54", "H -2.03 1.32 -2.11", "H -3.70 1.68 -1.46", "H -3.40 -0.66 -1.22", "H -2.71 0.65 1.45", "H -3.43 -0.95 1.27", "H -4.33 0.49 0.77", "H -1.92 -2.19 -2.08", "H -0.14 -3.79 -1.39", "H 0.45 -2.68 -0.16", "H 0.53 -2.21 -1.87", "H -3.41 -2.67 -0.16", "H -2.39 -4.04 -0.57", "H -2.02 -3.06 0.87", "Ru -2.33 -2.58 -4.11", "Ru -5.32 5.84 -4.12", "Al -0.85 3.72 -4.14", "Al -3.84 3.74 -4.16", "Al -0.85 -0.46 -4.18", "Al -3.84 -0.49 -4.17", "Al -0.86 1.63 -6.22", "Al -3.82 1.63 -6.23", "Ru -5.33 1.62 -4.16", "Ru -2.34 3.73 -6.23", "Ru -2.34 -0.48 -6.24", "Al -6.81 3.72 -4.17", "Ru 0.67 1.63 -4.14", "Al -3.82 7.93 -4.14"]}, "run_times": ["the ground state of a slab in VASP, in PBEsol and then RPBE and then r²SCAN (89 atoms): 1,179 s on 16 vCPUs (AMD EPYC).", "a core hole of a slab in VASP, in PBEsol and then RPBE and then r²SCAN, 5 runs (89 atoms): 742 to 1,395 s each on 16 vCPUs (AMD EPYC, Intel Xeon)."]}